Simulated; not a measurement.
{"formula": "C6H3Cl2OTl", "space_group": "P2_1/c", "property": "point defect", "of": {"defect": "S on O's site"}, "method": {"name": "r²SCAN+rVV10 supercell at one k-point, searched from several starting structures in PBEsol, corrected for its size, and set against HSE06's band edges", "program": "VASP 6.6.1, with our DFT code for the band edges and the permittivity, and pydefect 0.10.1 for the correction"}, "notes": ["Charges from +2 to −2 were calculated, in a supercell of 156 atoms whose images lie 10.6 Å apart. There, at one mean-value k-point, away from Γ, VASP relaxed 17 defect structures with PBEsol, and then, with r²SCAN+rVV10, the best at each charge that the defect held. A relaxation stops, often at its first step in the second functional, once it is predicted to gain under 4 meV more in the first or 8 meV in the second, and that gain is counted. One that runs out of steps may have up to 50 meV left. The size correction (after Kumagai and Oba) uses a static permittivity taken as 4.3 to 5.6 by axis. In our DFT code's perturbation theory with r²SCAN a polar vibration is too near zero in frequency to fix the permittivity, and that vibration is taken as real and very soft.", "The remaining notes are on the crystal's structure and ground state.", "The gap in r²SCAN+rVV10 is typically 20 to 30% too narrow, by our tests.", "With spin–orbit coupling a gap in r²SCAN+rVV10 is usually too narrow, so it needn't be nearer the real one than the gap without."], "caution": "Some of these results are doubtful; see the notes after them.", "structure": {"cell": {"a": 3.808, "b": 19.86, "c": 9.657, "beta": 94.3}, "sites": [["Tl", "4e", 0.24, 0.0747, 0.0988], ["H", "4e", 0.1439, 0.6797, 0.5725], ["H", "4e", 0.2098, 0.1124, 0.4858], ["H", "4e", 0.4064, 0.2311, 0.5197], ["C", "4e", 0.2848, 0.6643, 0.6691], ["C", "4e", 0.3582, 0.7107, 0.7741], ["C", "4e", 0.3549, 0.1275, 0.5816], ["C", "4e", 0.3863, 0.5963, 0.6866], ["C", "4e", 0.4293, 0.0803, 0.6851], ["C", "4e", 0.4622, 0.194, 0.6004], ["O", "4e", 0.3197, 0.5519, 0.5871], ["Cl", "4e", 0.2097, 0.7068, 0.2471], ["Cl", "4e", 0.282, 0.5021, 0.1583]], "relaxed_in": "r²SCAN+rVV10", "starting_structure": "a measured one from the Crystallography Open Database"}, "values": {"host_band_gap_eV": 3.78, "stable_charges": [0], "transition_levels": [], "formation_energy_with_fermi_level_at_valence_band_top_eV": {"0": -0.23, "-1": 3.67, "-2": 8.06}, "formation_energy_with_fermi_level_in_mid_gap_eV": -0.23, "growth_for_these_energies": {"chemical_potentials_from_elements_at_0_K_eV": {"S": 0.0, "O": -2.55}, "in_equilibrium_with": ["the phases into which the crystal would decompose, in its place", "Cl₂ gas at 1000 K and 1 bar", "elemental S", "solid (H₃O)Cl from the Materials Project", "solid (H₃O)Cl·2H₂O from the Materials Project"]}}, "ground_state": {"method": "r²SCAN+rVV10", "program": "our DFT code", "energy_above_hull_meV_per_atom": 339, "magnetic_order": "none"}, "notes_on_the_results": {"notes": ["Its formation energy is below zero at every Fermi level, so either the crystal takes up this defect in bulk, or a competing phase that would limit it isn't listed.", "Aligned by the mean electrostatic potential, HSE06's valence-band top lies 0.34 eV below r²SCAN+rVV10's, and its conduction-band bottom 0.28 eV above r²SCAN+rVV10's, whose gap is 3.16 eV with the supercell's settings. These values leave out spin–orbit coupling, which narrows the ground state's gap by 0.20 eV. Unless it is said below, a deep level stays put while those edges move, so its depth changes by that edge's shift.", "No negative state was found to be stable in the gap (though the crossing (0/−1) lies only 0.12 eV inside the conduction band).", "At a charge of 0, it has 1 C at 1.73 Å, where O had 1 C at 1.32 Å, and lies 0.4 Å off the site. At a charge of +1 the defect has the localised hole. 25% of its orbital is on one O, with 44% in all on four C and 6% on one Cl nearby. The O's bond to C, of 1.32 Å, shortens by 0.05 Å, and its bond to Tl, of 2.56 Å, lengthens by 0.15 Å.", "At a charge of −2 it or the atoms near it can rearrange, but the best such structure that was found misses being stable by 0.72 eV where it comes nearest: it has 1 C at 1.73 Å, where O had 1 C at 1.32 Å, and lies 0.6 Å off the site, and one Tl atom has moved 1.0 Å away from the defect's site.", "By these energies the crystal can't form from Cl₂, H₂ and O₂ at 1000 K and 1 bar (−1.20 eV for Cl, −0.71 eV for H and −1.10 eV for O), so, of the growths that its competing phases allow, the one that needs the least of those gases is taken, whether or not it is the best. These energies put the crystal 339 meV per atom above its competing phases of other formulas, so it is taken as level with them, which narrows the chemical potentials' range or fixes them.", "The following capture's numbers are only for information, and aren't settled, since the energy of one of its two charges isn't. At a charge of +1 the defect can capture an electron from the conduction-band bottom, which frees 3.40 eV. The atoms then move, by 5.5 amu^½ Å in mass-weighted distance, and give 0.41 eV to phonons, so the emission peaks at 2.98 eV. Of that relaxation, 0.13 eV is the correction for the cell's size, mostly for the ions' polarisation beyond it. The motion and its forces are only those within the cell. By the forces that set off that motion, the phonons' mean energy is 92 meV, and so the Huang–Rhys factor is 4.5. That makes the band 0.46 eV wide at half its height in the cold, and 0.47 eV at 300 K. The two states' parabolas cross 5.4 eV up, which is the classical barrier to capture without light. Any error in HSE06's gap passes into these energies.", "A hole traps itself beside it by 0.39 eV, and in the perfect crystal by 0.31 eV, so the defect hardly binds it, and the energy and levels at a charge of +1 aren't counted.", "These numbers aren't settled, and are only for information. With the Fermi level at the valence-band top, the formation energy came out at −0.61 eV at a charge of +1. A localised carrier's energy is from an orbital of the distorted cell without it, and moves with its band edge from r²SCAN to HSE06. Counted from the valence-band top, the runs put the level (+1/0) at 0.39 eV.", "No growth is in equilibrium with so unstable a crystal. Its own atoms' chemical potentials are on average 0.34 eV higher than those that are used, and one element's may be many times that, which would shift the formation energies, but not the levels.", "At a charge of −1, where it isn't stable, the last carriers may be the band's own, which only so small a cell holds near the defect. An electron that might trap itself beside it wasn't sought. Only the nearest neighbours are listed, so longer bonds may be left out. In such a compound of Tl, HSE06's gap may be too wide as well as too narrow, and the levels' depths err with it. The edges' error also passes into the formation energies of charged states, and of those with a shallow or localised carrier."], "on_the_method": {"known_error": "This sort of defect wasn't checked systematically, but donors' levels deeper than 0.1 eV were 0.4 eV from measured ones on average, and anion vacancies' 0.6 eV; formation energies were 0.5 eV off for Schottky and Frenkel pairs, nearly all in halides, and a like calculation of neutral oxygen vacancies was 0.8 eV off."}}, "run_times": {"this_property": ["Our DFT code, r²SCAN single point, 2 runs (52 atoms): 10 s (16 k-points) and 22 s (54 k-points) on 16 vCPUs (AMD EPYC).", "Our DFT code, r²SCAN single point with band energies, 4 runs (52 atoms): from 15 s (28 k-points, bands at 4 k-points) to 24 s (16 k-points, bands at 48 k-points) on 16 vCPUs (AMD EPYC), summing to 81 s.", "Our DFT code, HSE06 single point with band energies (52 atoms, 10 k-points, bands at 5 k-points): 3.8 min on 32 vCPUs (AMD EPYC).", "Our DFT code, r²SCAN DFPT Γ-point phonons, permittivity and Born charges with their ground state (52 atoms, 16 k-points, further k-points of its own for the field's response): 4.2 min on 16 vCPUs (AMD EPYC).", "pydefect, finite-size charge corrections, 38 runs: 2 to 25 s each on 4 vCPUs, summing to 6.6 min.", "Its runs, timed or not, include those on the perfect crystal, and any on an element, but not those behind its hull of competing phases."]}}